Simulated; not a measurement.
{"formula": "LiFeSiO4", "space_group": "Pc", "property": "electronic permittivity and Born charges", "method": {"name": "HSE06 perturbation theory, with the ions held, on the structure from r²SCAN+U (U = 2.5 eV on Fe), in its magnetic order", "program": "dft", "known_error": "In our tests of HSE06 on 15 magnetic insulators, beside four in which it gave no value or didn't finish, the electronic permittivity was typically 6% from the measured one, and no crystal's mean error was much over 10%, except in two compounds of Eu, whose values were 20 and 51% too high."}, "notes": ["The indices and the reflectance, at normal incidence, hold well below the gap and above the vibrations, and the polarisability is by Clausius and Mossotti's relation. A single permittivity is a mean over directions, and the single index and the reflectance follow from the mean electronic permittivity. The principal indices are listed lowest first, and the birefringence is their spread.", "Tensors have x along a and y in the plane of a and b, and a Born tensor is that of the atom at its site's listed position, with a row for each direction of the field. An element's sites are numbered in the structure's order.", "The structure's stability wasn't tested in HSE06.", "The remaining notes are on the crystal's structure and ground state.", "In our tests on oxides, the gap in r²SCAN with a U missed measured ones by 0.5 eV on average, and was about as often too wide as too narrow.", "r²SCAN+U can choose the wrong magnetic order, or give one to a crystal that really has none."], "structure": {"cell": {"a": 4.966, "b": 5.541, "c": 7.764, "beta": 128.98}, "sites": [["Li", "2a", 0, 0.1655, 0], ["Fe", "2a", 0.2467, 0.336, 0.7478], ["Si", "2a", 0.7453, 0.3321, 0.251], ["O", "2a", 0.036, 0.1756, 0.473], ["O", "2a", 0.4001, 0.3614, 0.2317], ["O", "2a", 0.6331, 0.2065, 0.0235], ["O", "2a", 0.8987, 0.3979, 0.772]], "relaxed_in": "r²SCAN+U (U = 2.5 eV on Fe)", "starting_structure": "a calculated one from the Materials Project"}, "values": {"electronic_permittivity": 2.98, "refractive_index": 1.73, "principal_refractive_indices": [1.615, 1.76, 1.795], "birefringence": 0.18, "reflectance_below_the_gap": 0.071, "electronic_polarisability_Å3_per_formula_unit": 7.87, "electronic_permittivity_tensor": [[3.1, 0, 0.01], [0, 2.61, 0], [0.01, 0, 3.22]], "born_charges_e": [{"site": "Li", "mean": 1.08, "tensor": [[1.06, 0.13, -0.07], [0.01, 1.28, 0.08], [0.05, -0.05, 0.89]]}, {"site": "Fe", "mean": 2.82, "tensor": [[3.03, 0.38, -0.03], [0, 2.14, 0.07], [0.03, 0.04, 3.31]]}, {"site": "Si", "mean": 3.28, "tensor": [[3.49, 0.82, 0.17], [-0.26, 2.33, -0.06], [-0.12, -0.12, 4.03]]}, {"site": "O1", "mean": -1.85, "tensor": [[-1.12, -0.04, -0.01], [0.13, -1.61, 0.01], [-0.02, -0.01, -2.81]]}, {"site": "O2", "mean": -1.74, "tensor": [[-2.43, 0.56, -0.08], [0.52, -1.51, -0.09], [-0.08, -0.11, -1.29]]}, {"site": "O3", "mean": -1.84, "tensor": [[-1.46, 0.01, -0.05], [0.26, -1.2, -0.01], [0, 0.02, -2.84]]}, {"site": "O4", "mean": -1.76, "tensor": [[-2.57, 0.82, 0.08], [0.36, -1.42, 0.07], [0.14, 0.12, -1.29]]}]}, "ground_state": {"method": "r²SCAN+U", "program": "dft", "energy_above_hull_meV_per_atom": 82, "magnetic_order": "antiferromagnetic"}, "notes_on_the_results": {"notes": ["The remaining notes are on the crystal's structure and ground state.", "Another structure of this formula, one from the Materials Project in space group R3, lies 62 meV per atom below the crystal."]}, "run_times": {"this_property": ["HSE06 single point (28 atoms, 8 k-points, spin-polarised): 27 s on 16 vCPUs (AMD EPYC).", "HSE06 DFPT permittivity and Born charges with their ground state (28 atoms, 8 k-points, further k-points of its own for the field's response, spin-polarised): 3.9 min on 16 vCPUs (AMD EPYC).", "Together these used 69 vCPU-minutes."]}}